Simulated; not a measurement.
{"formula": "SrMo2O4(AsO4)2", "space_group": "P2_1/c", "property": "Seebeck coefficient against doping and temperature", "of": {"carriers": "electrons"}, "method": {"name": "Boltzmann equation at a constant relaxation time, on r²SCAN's bands with spin–orbit coupling", "program": "The DFT code and BoltzTraP2 26.3.1", "known_error": "In our only tests with gaps over 1 eV in r²SCAN, on three oxides and TiCoSb, whose gaps reach 2.2 eV, it fell short of all 14 measured coefficients, typically by a third. Our checks add no k-points between the lines that a note describes, so a value can occasionally be off by several times what they show, above all where many bands cross near an edge, as in a supercell."}, "notes": ["Each mass is that of one parabolic band with as many electrons and the same conductivity or Seebeck coefficient.", "The values without an axis are for grains of all orientations side by side. In so low a symmetry the axes are the conductivity's principal ones, which are found anew at each doping and temperature.", "While one sign of carrier conducts, the coefficient depends on how the relaxation time changes with energy, and not on its length. The second set of values has scattering in proportion to the density of states, which in doped crystals missed measurements by more, nearly always falling short, and sometimes had the wrong sign.", "Doping only moves the Fermi level in the static crystal's bands, which is crude at 10²¹ per cm³. Phonon drag and polarons are left out, and whether the crystal can be so doped or so heated isn't calculated.", "The remaining notes are on the crystal's structure and ground state.", "In a wide-gap oxide of Ti, V, Nb, Ta, Mo or W, the gap in r²SCAN is typically 0 to 15% below the measured edge of absorption, by our tests."], "caution": "Some of these results are doubtful; see the notes after them.", "values": {"net_doping_per_cm3": [1e+18, 1e+19, 1e+20, 1e+21], "seebeck_coefficient_microvolt_per_K": {"300 K": [-687, -489, -292, -113], "600 K": [-768, -570, -372, -182], "900 K": [-806, -608, -410, -214]}, "seebeck_coefficient_with_scattering_by_density_of_states_microvolt_per_K": {"300 K": [-653, -455, -260, -88], "600 K": [-736, -538, -341, -154], "900 K": [-782, -584, -386, -194]}, "seebeck_coefficient_by_axis_microvolt_per_K": {"best conducting": {"300 K": [-698, -500, -304, -126], "600 K": [-783, -584, -386, -194], "900 K": [-818, -620, -421, -223]}, "second": {"300 K": [-661, -462, -263, -52], "600 K": [-706, -508, -308, -108], "900 K": [-741, -543, -344, -148]}, "third": {"300 K": [-667, -469, -274, -101], "600 K": [-742, -544, -346, -154], "900 K": [-775, -576, -378, -180]}}, "conductivity_over_relaxation_time_1e18_per_ohm_m_s": {"300 K": [0.0088, 0.088, 0.87, 7.9], "600 K": [0.0078, 0.078, 0.77, 7.4], "900 K": [0.0071, 0.071, 0.71, 6.9]}, "conductivity_over_relaxation_time_by_axis_1e18_per_ohm_m_s": {"best conducting": {"300 K": [0.018, 0.18, 1.8, 18], "600 K": [0.018, 0.18, 1.8, 18], "900 K": [0.017, 0.17, 1.7, 17]}, "second": {"300 K": [0.0053, 0.053, 0.51, 3.3], "600 K": [0.0033, 0.032, 0.32, 2.3], "900 K": [0.0022, 0.022, 0.21, 1.7]}, "third": {"300 K": [0.0032, 0.032, 0.31, 2.5], "600 K": [0.0024, 0.024, 0.23, 2.1], "900 K": [0.0019, 0.019, 0.19, 1.7]}}, "fermi_level_above_the_conduction_band_bottom_eV": {"300 K": [-0.15, -0.09, -0.02, 0.06], "600 K": [-0.35, -0.23, -0.1, 0.04], "900 K": [-0.56, -0.38, -0.2, -0.01]}, "conductivity_mass_in_electron_masses": {"300 K": [3.2, 3.2, 3.2, 3.6], "600 K": [3.6, 3.6, 3.6, 3.8], "900 K": [4.0, 4.0, 4.0, 4.1]}, "seebeck_mass_in_electron_masses": {"300 K": [4.5, 4.5, 4.4, 4.2], "600 K": [4.2, 4.2, 4.2, 4.1], "900 K": [3.8, 3.8, 3.7, 3.6]}, "highest_power_factor_over_relaxation_time_1e10_W_per_m_K2_s": {"300 K": 11, "600 K": 24, "900 K": 31}, "doping_at_that_power_factor_per_cm3": {"300 K": 5e+20, "600 K": 1e+21, "900 K": 1e+21}, "seebeck_coefficient_at_that_power_factor_microvolt_per_K": {"300 K": -159, "600 K": -182, "900 K": -214}, "gap_of_these_bands_eV": 3.13}, "structure": {"cell": {"a": 6.581, "b": 6.876, "c": 10.543, "beta": 91.63}, "sites": [["Sr", "2a", 0, 0, 0], ["Mo", "4e", 0.2517, 0.0454, 0.6647], ["As", "4e", 0.2428, 0.041, 0.3454], ["O", "4e", 0.0477, 0.6198, 0.8405], ["O", "4e", 0.2125, 0.6787, 0.0963], ["O", "4e", 0.2243, 0.185, 0.4728], ["O", "4e", 0.2432, 0.1474, 0.2016], ["O", "4e", 0.2575, 0.5102, 0.3222], ["O", "4e", 0.4615, 0.5899, 0.8603]], "relaxed_in": "r²SCAN", "starting_structure": "a calculated one from the Materials Project"}, "ground_state": {"method": "r²SCAN", "program": "dft", "energy_above_hull_meV_per_atom": 23, "magnetic_order": "none"}, "notes_on_the_results": {"notes": ["The bands have a gap of 3.13 eV, against a gap of 3.13 eV without spin–orbit coupling.", "Within 0.3 eV of their bottom, the conduction bands have minima at a point near k = (0.5, 0.3, 0) (2 valleys), at the zone-boundary point k = (0.5, 0.5, 0) (one valley, 0.04 eV higher) and at the zone-boundary point k = (0.5, 0.5, −0.5) (one valley, shared by 2 bands, 0.15 eV higher). Here k is in the reciprocal axes of the conventional cell. Valleys with a barrier of under 15 meV between them count as one. Where two bands cross, the interpolation can make the crossing look like a valley.", "The sums count the calculated bands' states within 1.2 eV of the band edges, with BoltzTraP2's limit on the Fermi function's argument (fd._FD_XMAX) set to 60. For the second set, our script finds the mean squared velocity at each energy in bins of 0.005 meV, on up to eight randomly shifted k-meshes.", "BoltzTraP2 interpolated the bands from 315 k-points that symmetry leaves distinct, and misses further points near the edges by about 1 meV. The crystal's lattice planes lie up to 10.5 Å apart, so each k-point near a band edge was put on a line of 12 across the zone, at right angles to those planes. As a check, the sums were repeated with lines of half as many, and with a Fourier series that is smoother from one line to the next, each time with other random shifts. That changes the given tables of Seebeck coefficients and conductivities by 3% or less, with a coefficient's size taken as at least 86 μV/K and at most 500.", "The highest power factor is sought among the dopings of 10¹⁷ to 10²¹ per cm³ that give the coefficient the carriers' own sign, and leave the Fermi level within 0.5 eV of the gap. At 600 and 900 K it is still rising at one of those limits."]}, "run_times": {"this_property": ["r²SCAN+SOC single point with band energies, 3 runs (34 atoms, 24 k-points): from 46 s (bands at 30 k-points) to 90 s (bands at 72 k-points) on 16 vCPUs (AMD EPYC), summing to 3.2 min.", "r²SCAN+SOC single point with band energies, 2 runs (34 atoms, 24 k-points, bands at 93 k-points): 4.8 to 7.8 min each on 16 vCPUs (Intel Xeon).", "BoltzTraP2, band interpolation and Boltzmann transport, 3 runs (34 atoms, 31 bands): from 17 s to 30 s (both of those: 315 irreducible k-points) on 4 vCPUs (AMD EPYC), summing to 69 s.", "BoltzTraP2, band interpolation and search for valleys (34 atoms, 31 bands, 135 irreducible k-points): 2 s on 4 vCPUs (AMD EPYC).", "Together these used 4.3 vCPU-hours."]}}